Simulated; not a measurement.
{"formula": "Sc2Cu3Ag", "space_group": "P4mm", "property": "orbital make-up of the electronic states", "method": {"name": "r²SCAN, with Löwdin's projections of the states", "program": "our DFT code", "known_error": "In our tests on 61 crystals, our DFT code and VASP agreed within 0.05 eV on a centre and 1 point on a share nine times in ten, but another choice of orbitals often changes a share by 10 to 60% of itself, and typically moves a centre by 0.1 eV, or by 0.3 for an early metal's d and 0.7 for a metal's p."}, "notes": ["Our DFT code projects the states on free atoms' orbitals, made orthogonal by Löwdin's method, and our own script averages over energy, so counts and shares are approximate.", "A shell's centre is the mean energy of the middle 80% of its filled states, over all its element's atoms, and its marks are the means around their 10% and 90% points. Its count includes its share of the bonds, so a formally empty shell has one too.", "Energies are from the Fermi level, and states are counted down to −12 eV, or −17 for Sc 3d. A shell may have gaps between its marks, so its centre is a mean and needn't be a level. Weight in a distant band can pull a mark far out, and the centre too.", "Densities of states are of both spins, and are converged to about 5%, except beside narrow peaks and in dips. Those at the Fermi level are averaged over about 0.1 eV, so beside a steep edge they take in its tail.", "The d shell of Sc is wide enough to take in part of the neighbours' states, so its weight in the filled states and at the Fermi level can be too high."], "caution": "Some of these results are doubtful; see the notes after them.", "values": {"filled_shells": {"Sc 3d": {"electrons_per_atom": 2.0, "centre_eV": -2.04, "lower_mark_eV": -4.9, "upper_mark_eV": -0.3}, "Cu 3d": {"electrons_per_atom": 9.7, "centre_eV": -3.19, "lower_mark_eV": -4.0, "upper_mark_eV": -2.5}, "Ag 4d": {"electrons_per_atom": 9.7, "centre_eV": -5.46, "lower_mark_eV": -6.0, "upper_mark_eV": -4.1}}, "states_at_the_fermi_level_per_eV_per_atom": 0.35, "mean_states_per_eV_per_atom_in_ranges_from_the_fermi_level": {"−1.5 to 0 eV": 0.44, "−0.3 to 0 eV": 0.37, "0 to 0.3 eV": 0.35, "0 to 1.5 eV": 0.42}, "shares_at_the_fermi_level_percent": {"Sc 3d": 50, "Cu 3d": 6, "Ag 4d": 1, "the rest": 44}, "states_at_the_fermi_level_per_eV_per_atom_of_its_element": {"Sc 3d": 0.53, "Cu 3d": 0.039, "Ag 4d": 0.023}}, "structure": {"cell": {"a": 3.338, "c": 8.503}, "sites": [["Sc", "1a", 0, 0, 0], ["Sc", "1b", 0.5, 0.5, 0.4789], ["Cu", "1a", 0, 0, 0.3148], ["Cu", "1a", 0, 0, 0.6448], ["Cu", "1b", 0.5, 0.5, 0.1646], ["Ag", "1b", 0.5, 0.5, 0.8115]], "relaxed_in": "r²SCAN", "starting_structure": "a calculated one from the Open Quantum Materials Database"}, "ground_state": {"method": "r²SCAN", "program": "our DFT code", "energy_above_hull_meV_per_atom": 19, "magnetic_order": "none"}, "notes_on_the_results": {"notes": ["Within 1.5 eV of the Fermi level the density of states, per eV and atom and averaged over about 0.1 eV, is highest (0.71) at the upper end of that range. Within 1.5 eV of the Fermi level it is lowest (0.21) at +0.55 eV.", "The rest of the states lies in shells that aren't named, such as most elements' outer s, or in no orbital, as between the atoms. At the Fermi level it is so large that the named shells are a poor description. Most metals' empty p shells aren't projected on, so their neighbours' counts and shares take in part of that weight."]}, "run_times": {"this_property": ["Our DFT code, r²SCAN single point with density of states (6 atoms, 484 k-points, 3,200-point k-mesh for the density of states): 66 s on 4 vCPUs (AMD EPYC)."]}}